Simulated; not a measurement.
{"material": "amorphous In₅₀Hf₂₆Zr₂₄ oxide", "nominal_atomic_percent": {"Hf": 9.45, "In": 18.18, "O": 63.64, "Zr": 8.73}, "how_its_cells_were_made": "The learned potential PET-MAD-S 1.6 cooled 6 melts of about 99 atoms (starting temperature 4100 to 4500 K) at 91 to 99 K/ps, with its pressure corrected to DFT's, to 45% of their starting temperature, and then to 300 K in a few ps. VASP, in r²SCAN+rVV10 without spin, then relaxed each glass's atoms and volume at 0 K. Springs kept the hot anions from pairing. So fast a quench leaves more disorder than a real glass has, and the composition may really crystallise or unmix.", "cell": "Number 3 of 6. One cell's values scatter about the glass's.", "atoms_in_the_cell": {"Hf": 9, "In": 18, "O": 63, "Zr": 9}, "structure": {"method": "A learned potential's quench, last relaxed in r²SCAN+rVV10 by our DFT code.", "cubic_cell_side_angstrom": 10.847, "positions_angstrom": {"Hf": [[3.36, 8.42, 2.57], [9.91, 8.38, 7.17], [7.33, 7.57, 8.59], [2.84, 1.11, 3.61], [7.58, 5.06, 0.07], [0.76, 1.78, 0.62], [9.14, 0.53, 5.11], [4.35, 2.82, 0.68], [8.58, 0.72, 1.47]], "In": [[8.36, 2.88, 7.4], [7.33, 3.41, 3.94], [9.67, 8.39, 0.14], [5.8, 0.18, 2.94], [2.31, 5.09, 2.45], [5.94, 3.39, 9.01], [1.45, 10.21, 6.46], [3.67, 3.55, 5.38], [7.43, 8.39, 4.7], [0.4, 5.27, 10.67], [9.83, 0.11, 9.07], [4.26, 5.96, 10.69], [6.36, 8.31, 0.91], [2.87, 4.99, 8.09], [2.09, 6.98, 5.26], [6.5, 0.09, 9.5], [3.32, 0.77, 9.05], [5.88, 0.85, 6.22]], "O": [[9.14, 7.05, 4.79], [0.1, 1.78, 9.58], [7.62, 4.7, 6.36], [1.63, 8.35, 3.77], [6.0, 8.91, 9.56], [7.9, 8.77, 6.79], [10.2, 9.71, 5.63], [2.88, 8.64, 6.44], [3.94, 4.12, 9.74], [6.78, 1.6, 7.98], [10.38, 1.91, 4.59], [1.99, 1.06, 7.54], [1.06, 3.67, 1.32], [6.25, 6.71, 4.82], [1.51, 10.84, 4.54], [2.99, 9.6, 9.34], [9.85, 2.28, 1.75], [2.12, 3.57, 6.73], [0.38, 6.85, 6.49], [5.04, 1.48, 9.99], [4.19, 4.56, 1.75], [6.34, 5.76, 9.17], [3.99, 8.0, 0.63], [1.07, 4.3, 9.01], [2.16, 6.18, 0.61], [3.49, 6.51, 3.49], [8.89, 9.04, 9.06], [0.39, 9.57, 8.16], [0.54, 5.42, 3.53], [7.41, 4.95, 2.46], [9.5, 5.31, 0.92], [5.43, 4.35, 4.45], [5.98, 6.24, 0.9], [6.84, 10.3, 1.26], [2.63, 1.83, 10.77], [7.29, 1.7, 2.72], [8.12, 3.85, 9.31], [7.98, 7.21, 10.59], [9.36, 10.59, 3.18], [3.27, 6.95, 8.98], [6.22, 3.52, 0.31], [7.69, 7.57, 2.66], [3.55, 5.75, 6.18], [3.89, 10.21, 3.28], [6.9, 10.43, 4.72], [4.38, 1.67, 2.26], [10.18, 3.77, 6.79], [5.34, 8.15, 2.81], [9.73, 1.17, 7.2], [4.85, 10.57, 7.67], [4.97, 3.79, 7.19], [10.27, 7.97, 2.1], [8.25, 0.81, 10.29], [10.29, 10.49, 0.63], [8.95, 6.59, 7.73], [5.68, 7.41, 7.3], [0.31, 7.33, 9.99], [2.19, 3.14, 3.79], [4.26, 1.53, 5.1], [1.34, 0.78, 2.24], [9.25, 4.39, 4.12], [7.63, 1.99, 5.5], [1.8, 9.17, 1.32]], "Zr": [[9.57, 5.54, 6.07], [5.65, 6.03, 2.98], [0.67, 2.66, 7.76], [9.24, 6.28, 2.84], [0.42, 9.72, 2.83], [5.78, 5.55, 6.39], [2.11, 8.17, 10.46], [0.0, 3.33, 3.32], [4.19, 8.61, 7.93]]}}, "density": {"method": "The volume that VASP's r²SCAN+rVV10 gave after the learned potential's quench.", "known_error": "It was 4% from the measured density (root mean square) in 45 oxide glasses and dense films.", "g_per_cm3": 7.16}, "thermal_conductivity": {"method": "Calculated by the harmonic theory of Allen and Feldman, in r²SCAN+rVV10 without spin, by our plane-wave PAW DFT code. That relaxed the cell's atoms again at its volume, to 0.003 eV/Å, and found its force constants by perturbation theory, at 500 eV and Γ. They were interpolated to 4×4×4 wavevectors, with the long-ranged forces of the Born charges. A mode's diffusivity sums its couplings to the others by the heat flux, and we gave that sum's delta function a Gaussian's standard deviation of 1.1 meV, which is four spacings of the lower half of the modes. The modes have Bose–Einstein statistics, and the structure is frozen at every temperature. Anharmonicity, the long free paths of sound waves, any electrons' heat and a film's interfaces are left out.", "known_error": "It usually reads low, and it failed its check on films. For about 55 bulk oxide glasses at room temperature, it gave a median 0.8 of the measured value, and 0.65 to 1.1 for eight in ten. About a quarter of those were measured as diffusivities, which we multiplied by our own heat capacities. For 19 oxide and nitride films the median was 0.8 too, but that range was 0.5 to 1.6, and it predicted the changes between one laboratory's films no better than assuming none. In–Zn and In–Ga–Zn oxides read 0.45 to 0.75, and no oxide of Hf or Zr could be checked. Other temperatures are nearly unchecked, and the cold values can be much lower still, as Si₃N₄'s was at 100 K.", "cautions": ["Some of these results are doubtful; see the notes after them."], "at_300_k_w_per_m_k": 0.893, "along_x_y_and_z_at_300_k_w_per_m_k": [0.934, 0.891, 0.855], "by_temperature_w_per_m_k": {"100 K": 0.455, "150 K": 0.626, "200 K": 0.748, "250 K": 0.834, "300 K": 0.893, "400 K": 0.966, "500 K": 1.01, "600 K": 1.03}, "notes_on_the_results": {"cautions": ["In this cell, some interpolated modes away from Γ are imaginary, and are left out."]}}, "dielectric_response": {"method": "Perturbation theory in r²SCAN+rVV10 by our DFT code, on a shifted 2×2×2 mesh, with the ions' part from the harmonic modes at Γ. One soft mode can dominate that part in a cell.", "known_error": "These weren't themselves checked against measurements. In 356 oxide cells both constants were a median 2% above those of a method in VASP, whose static constant erred by about 25% against measured oxides. That one was 1.6 to 1.8 times too high for five of nine films with much La or Zr, and only 0.4 to 0.6 of the four highest measured constants, those of Nb₂O₅, SrTa₂O₆, LaLuO₃ and a bismuth borate.", "electronic_dielectric_constant": 4.43, "static_dielectric_constant": 20.7, "mean_born_charges_e": {"Hf": 4.94, "In": 3.37, "O": -2.4, "Zr": 5.12}}, "run_times": ["r²SCAN+rVV10 relaxation, perturbation theory with a field and Allen–Feldman sums in our DFT code (99 atoms): 792 s on 16 vCPUs (AMD EPYC)."]}